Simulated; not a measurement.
{"material": "amorphous SiO₂/largely crystalline HfO₂ with an oxide layer of 75% Sn and 25% Ca", "family": "dipole layers between amorphous silica and largely crystalline hafnia", "design": {"dopant": "Ca", "codopant": "Sn", "share": 75}, "added_cations_1e14_per_cm2": {"Ca": 1.81, "Sn": 5.44}, "method": "Learned potentials made this structure. NEP89 quenched the two films, and PET-MAD relaxed them, and then, with every mass set to 25 u, melted the middle of the stack at 5000 K, held it at 3200 K for 4.5 ps, cooled it to 1400 K in 9 ps and then to 100 K, and relaxed it. r²SCAN at 500 eV (PAW, Γ point, dipole correction) then relaxed it for up to 12 steps, towards 0.12 eV/Å. Atoms tagged 0 stayed where the potentials put them, and those tagged 2 moved as one body. The undoped stacks' and crystalline oxides' values were calculated beforehand in the DFT code, with the same PAW files. A threshold shift is the vacuum step of a blank, which is the same stack with a layer of HfO₂, less this stack's.", "check_against_measurements": "This method missed its check: for six elements, differences between mean shifts were 0.32 V off, where 0.25 was allowed and predicting no change gives 0.44. That supports a large change's direction, and not its size. The other quantities are unchecked. No measured shift was compared for Ca. No measured shift was compared for Sn.", "limits": "There is no silicon channel, gate metal or fixed charge, and the layer was put at the interface by hand. The potentials have no explicit long-range electrostatics. PET-MAD's energies favour large dipoles more than r²SCAN's do, so it probably exaggerates differences between layers. The slab's free faces can set its gap. The melt's height is fixed by an assumed volume for each oxide, which the added thickness mostly repeats.", "note": "This is one small glass. Its step scatters from glass to glass by 0.6 to 1.2 V, depending on the layer, so only the mean of many is a prediction. A state's shares are as the DFT code divides it among the atoms, and another division would give other shares.", "zero_of_the_shifts": "The blank only adds HfO₂ to HfO₂, which should shift nothing, yet its vacuum step lies 0.26 ± 0.05 V from that of the stack with no layer, for an unknown cause. So the zero of these shifts is unsure by about that much, and those from the blank were mostly more negative than the measured ones. This layer's mean shift is negative from the blank and positive from the stack with no layer, so the calculation doesn't show which way it moves a threshold.", "threshold_shift_of_all_cells_V": {"mean": -0.205, "standard_error": 0.081, "cells": 120, "mean_from_the_stack_with_no_layer": 0.043}, "r2SCAN": {"vacuum_step_hafnia_less_silica_eV": -0.878, "slab_gap_eV": 2.481, "highest_filled_state_shares": {"Si": 0.0, "O": 0.95, "Hf": 0.04, "Sn": 0.01, "Ca": 0.01}, "lowest_empty_state_shares": {"Si": 0.03, "O": 0.6, "Hf": 0.03, "Sn": 0.33, "Ca": 0.01}, "threshold_shift_V": -0.63, "largest_force_left_eV_per_angstrom": 0.097, "dopants": {"Ca": {"effective_coordination_number": 5.65, "oxygen_bond_angstrom": 2.365, "share_of_its_oxygens_on_Si": 0.38, "share_of_its_oxygens_on_Hf": 0.77}, "Sn": {"effective_coordination_number": 5.05, "oxygen_bond_angstrom": 2.037, "share_of_its_oxygens_on_Si": 0.35, "share_of_its_oxygens_on_Hf": 0.62}}, "Si_O_Si_bridges": 42, "oxygens_on_one_Si": 12, "O_O_bonds": 0}, "structure_from_the_learned_potentials": {"cell_angstrom": [10.5, 10.5, 29.0], "elements": "Si O O O O O O Si O Si O O Si O Si Si O O O O O O O Si O Si Si Si O Si O O Si O Si O O O Si Si O O O O O O Si Si O O O O O O Si Si O O O O O Si Si O O O O Si O Si O Si O Hf Hf O Hf Hf Hf O O Hf Hf O O Hf Hf O Hf O O O O O O O Hf O Hf Hf O O O Hf O O O O O O Hf O O Hf O O O Hf O O O Hf O O O Hf O Hf O O O O O O O Hf Hf O Hf Hf O O O O O O O O Sn O O O O O O Sn Sn O Ca O Sn O Sn Sn O Ca", "tags": "0001010101010001011001101010100111000001011010011110001100101100101111101222212122212212112121222111122122112211111112222221122111212121122121111111111111111111111111", "positions_angstrom": [[4.192, 7.309, 6.304], [10.113, 2.678, 6.98], [5.676, 0.878, 5.182], [5.63, 4.218, 11.624], [7.445, 2.252, 6.687], [5.879, 1.068, 14.653], [2.158, 2.069, 6.458], [7.179, 9.363, 10.098], [2.629, 6.923, 6.076], [7.907, 4.368, 14.264], [1.363, 6.406, 8.405], [3.67, 2.896, 10.57], [7.486, 5.762, 8.638], [6.693, 7.176, 8.525], [5.198, 10.013, 6.001], [8.762, 0.966, 10.362], [8.448, 8.192, 6.437], [7.511, 5.349, 10.209], [10.353, 7.727, 9.895], [10.499, 6.681, 6.037], [5.989, 3.708, 5.314], [9.823, 10.234, 10.588], [2.458, 8.195, 10.2], [3.377, 1.341, 7.254], [9.281, 2.011, 11.48], [1.363, 6.176, 6.777], [0.283, 1.829, 12.127], [5.959, 2.256, 6.064], [7.256, 0.373, 10.713], [1.162, 3.162, 7.14], [6.44, 9.789, 7.022], [8.001, 5.873, 14.873], [1.336, 7.075, 9.893], [1.324, 2.053, 10.929], [8.837, 1.728, 7.285], [5.156, 6.067, 5.944], [8.263, 9.516, 8.84], [6.666, 4.734, 7.684], [5.213, 7.354, 9.142], [10.168, 2.37, 14.849], [4.788, 8.552, 5.398], [4.438, 2.559, 13.24], [4.644, 6.629, 10.441], [4.737, 2.256, 7.164], [6.521, 3.636, 14.667], [1.644, 3.34, 8.696], [6.424, 5.077, 6.09], [5.274, 2.61, 14.681], [8.163, 9.116, 14.218], [0.771, 2.215, 16.06], [9.125, 3.638, 15.123], [8.926, 6.031, 7.955], [8.643, 1.626, 8.892], [3.774, 10.405, 6.67], [4.194, 3.585, 11.948], [9.653, 8.652, 10.992], [4.245, 7.67, 7.902], [7.83, 5.786, 5.59], [5.607, 8.878, 9.923], [1.404, 4.589, 6.454], [1.266, 5.896, 14.015], [2.08, 5.868, 12.596], [8.938, 6.659, 6.444], [8.978, 0.225, 6.672], [9.337, 0.975, 14.824], [2.813, 1.052, 8.751], [1.383, 5.976, 11.135], [2.378, 2.314, 9.752], [0.341, 2.83, 13.423], [6.927, 5.184, 11.741], [8.026, 8.358, 11.042], [8.029, 9.513, 7.23], [5.761, 9.505, 18.022], [9.495, 1.391, 23.391], [4.247, 9.224, 22.29], [0.749, 7.785, 23.815], [5.996, 1.389, 23.392], [0.948, 8.073, 18.409], [9.495, 6.64, 23.39], [4.23, 9.561, 20.181], [2.497, 8.108, 21.998], [7.745, 9.227, 22.294], [2.497, 6.637, 23.387], [4.248, 4.595, 20.202], [0.743, 5.344, 23.757], [0.746, 3.974, 22.289], [9.482, 5.659, 19.659], [7.741, 5.347, 23.764], [0.763, 2.839, 18.39], [6.973, 7.983, 16.289], [7.747, 2.539, 23.817], [0.724, 4.122, 20.075], [5.997, 2.86, 22.002], [1.176, 6.964, 16.649], [7.748, 7.788, 23.818], [4.246, 7.785, 23.816], [7.745, 3.977, 22.292], [7.741, 6.644, 19.815], [7.52, 8.126, 18.311], [6.017, 0.255, 19.618], [7.628, 9.346, 20.16], [2.496, 2.857, 21.997], [4.244, 2.536, 23.816], [2.596, 0.274, 19.663], [7.741, 0.098, 23.766], [9.484, 0.138, 21.807], [2.69, 9.456, 17.945], [3.336, 0.134, 15.35], [0.749, 2.536, 23.815], [2.492, 0.133, 21.805], [2.162, 7.472, 15.039], [5.649, 6.959, 18.56], [3.873, 7.616, 15.946], [10.041, 9.699, 13.884], [4.321, 2.917, 15.927], [0.608, 0.422, 12.807], [2.942, 7.267, 12.943], [0.747, 9.224, 22.289], [9.495, 8.112, 22.002], [5.992, 0.137, 21.806], [0.743, 0.095, 23.759], [4.246, 3.975, 22.289], [2.493, 5.383, 21.805], [7.766, 1.426, 19.959], [9.457, 1.836, 18.103], [5.996, 6.637, 23.391], [5.99, 5.386, 21.804], [2.424, 5.369, 19.706], [2.594, 4.004, 18.198], [0.81, 1.435, 19.798], [4.247, 0.094, 23.762], [9.551, 4.369, 18.056], [5.997, 8.11, 22.003], [6.272, 1.597, 17.849], [9.484, 5.387, 21.805], [6.076, 5.408, 19.713], [7.758, 2.828, 18.563], [9.496, 2.861, 22.002], [2.496, 1.388, 23.389], [9.498, 0.202, 19.439], [4.246, 5.343, 23.76], [0.758, 9.387, 20.09], [2.87, 7.079, 18.779], [0.719, 6.634, 19.866], [3.114, 4.633, 12.524], [7.79, 4.156, 20.133], [10.229, 8.338, 12.453], [1.073, 9.196, 15.07], [6.926, 7.568, 14.305], [8.393, 9.888, 17.935], [5.989, 4.061, 18.212], [3.738, 10.182, 12.022], [4.297, 1.578, 19.597], [8.044, 4.38, 12.654], [9.467, 7.243, 18.104], [4.274, 8.174, 17.812], [4.347, 2.778, 17.92], [0.315, 9.978, 17.641], [9.834, 5.77, 16.245], [6.563, 6.508, 12.596], [4.481, 10.409, 13.809], [5.333, 8.628, 13.505], [1.715, 0.267, 16.445], [3.966, 8.277, 11.525], [2.47, 1.527, 17.871], [7.401, 10.481, 16.073]]}, "structure_after_r2SCAN": {"cell_angstrom": [10.5, 10.5, 29.0], "elements": "Si O O O O O O Si O Si O O Si O Si Si O O O O O O O Si O Si Si Si O Si O O Si O Si O O O Si Si O O O O O O Si Si O O O O O O Si Si O O O O O Si Si O O O O Si O Si O Si O Hf Hf O Hf Hf Hf O O Hf Hf O O Hf Hf O Hf O O O O O O O Hf O Hf Hf O O O Hf O O O O O O Hf O O Hf O O O Hf O O O Hf O O O Hf O Hf O O O O O O O Hf Hf O Hf Hf O O O O O O O O Sn O O O O O O Sn Sn O Ca O Sn O Sn Sn O Ca", "tags": "0001010101010001011001101010100111000001011010011110001100101100101111101222212122212212112121222111122122112211111112222221122111212121122121111111111111111111111111", "positions_angstrom": [[4.192, 7.309, 6.304], [10.113, 2.678, 6.98], [5.676, 0.878, 5.182], [5.614, 4.19, 11.552], [7.445, 2.252, 6.687], [5.862, 1.074, 14.486], [2.158, 2.069, 6.458], [7.167, 9.354, 10.089], [2.629, 6.923, 6.076], [7.86, 4.365, 14.171], [1.363, 6.406, 8.405], [3.69, 2.888, 10.47], [7.486, 5.762, 8.638], [6.693, 7.176, 8.525], [5.198, 10.013, 6.001], [8.734, 0.955, 10.354], [8.448, 8.192, 6.437], [7.528, 5.326, 10.182], [10.333, 7.741, 9.839], [10.499, 6.681, 6.037], [5.989, 3.708, 5.314], [9.789, 10.223, 10.607], [2.434, 8.177, 10.195], [3.377, 1.341, 7.254], [9.273, 2.011, 11.445], [1.363, 6.176, 6.777], [0.274, 1.828, 12.078], [5.959, 2.256, 6.064], [7.232, 0.362, 10.709], [1.162, 3.162, 7.14], [6.44, 9.789, 7.022], [7.989, 5.876, 14.736], [1.31, 7.075, 9.876], [1.334, 2.046, 10.905], [8.837, 1.728, 7.285], [5.156, 6.067, 5.944], [8.263, 9.516, 8.84], [6.666, 4.734, 7.684], [5.213, 7.354, 9.142], [10.106, 2.352, 14.736], [4.788, 8.552, 5.398], [4.407, 2.496, 13.101], [4.634, 6.612, 10.416], [4.737, 2.256, 7.164], [6.452, 3.668, 14.547], [1.644, 3.34, 8.696], [6.424, 5.077, 6.09], [5.242, 2.605, 14.547], [8.115, 9.112, 14.02], [0.741, 2.199, 15.905], [9.049, 3.596, 15.022], [8.926, 6.031, 7.955], [8.643, 1.626, 8.892], [3.774, 10.405, 6.67], [4.177, 3.565, 11.848], [9.637, 8.628, 10.963], [4.245, 7.67, 7.902], [7.83, 5.786, 5.59], [5.6, 8.874, 9.906], [1.404, 4.589, 6.454], [1.222, 5.841, 13.929], [2.036, 5.808, 12.522], [8.938, 6.659, 6.444], [8.978, 0.225, 6.672], [9.278, 0.963, 14.695], [2.813, 1.052, 8.751], [1.322, 5.943, 11.08], [2.373, 2.304, 9.726], [0.309, 2.853, 13.344], [6.903, 5.152, 11.679], [8.01, 8.335, 11.022], [8.029, 9.513, 7.23], [5.743, 9.492, 17.753], [9.453, 1.313, 23.102], [4.206, 9.146, 22.001], [0.707, 7.707, 23.525], [5.954, 1.311, 23.102], [0.92, 8.032, 18.172], [9.453, 6.562, 23.101], [4.19, 9.474, 19.871], [2.455, 8.03, 21.708], [7.703, 9.149, 22.004], [2.455, 6.559, 23.098], [4.212, 4.516, 19.897], [0.701, 5.266, 23.468], [0.704, 3.896, 21.999], [9.462, 5.601, 19.382], [7.699, 5.269, 23.474], [0.722, 2.801, 18.131], [6.899, 7.972, 16.071], [7.706, 2.461, 23.528], [0.69, 4.079, 19.805], [5.955, 2.782, 21.713], [1.224, 6.876, 16.481], [7.706, 7.71, 23.529], [4.204, 7.707, 23.527], [7.703, 3.899, 22.002], [7.725, 6.579, 19.543], [7.51, 8.064, 18.071], [5.986, 0.212, 19.356], [7.568, 9.282, 19.878], [2.455, 2.779, 21.707], [4.202, 2.458, 23.527], [2.558, 0.228, 19.406], [7.7, 0.02, 23.477], [9.442, 0.06, 21.517], [2.657, 9.417, 17.673], [3.277, 0.136, 15.074], [0.707, 2.458, 23.526], [2.45, 0.055, 21.516], [2.19, 7.446, 14.899], [5.626, 6.936, 18.345], [3.906, 7.595, 15.766], [10.013, 9.686, 13.804], [4.249, 2.91, 15.748], [0.606, 0.428, 12.777], [2.935, 7.184, 12.859], [0.705, 9.146, 22.0], [9.453, 8.034, 21.713], [5.95, 0.059, 21.517], [0.701, 0.017, 23.469], [4.204, 3.897, 22.0], [2.451, 5.305, 21.515], [7.725, 1.374, 19.688], [9.418, 1.792, 17.846], [5.955, 6.559, 23.101], [5.948, 5.308, 21.515], [2.387, 5.33, 19.436], [2.547, 3.982, 17.916], [0.78, 1.389, 19.534], [4.205, 0.016, 23.472], [9.564, 4.322, 17.782], [5.956, 8.032, 21.713], [6.22, 1.561, 17.594], [9.442, 5.309, 21.516], [6.048, 5.355, 19.442], [7.724, 2.771, 18.294], [9.454, 2.783, 21.713], [2.455, 1.31, 23.1], [9.479, 0.162, 19.165], [4.204, 5.265, 23.471], [0.724, 9.334, 19.832], [2.858, 7.072, 18.596], [0.684, 6.589, 19.609], [3.08, 4.582, 12.432], [7.757, 4.101, 19.841], [10.253, 8.301, 12.403], [1.055, 9.133, 14.944], [6.883, 7.571, 14.135], [8.389, 9.818, 17.682], [5.958, 4.026, 17.93], [3.637, 10.196, 11.823], [4.268, 1.528, 19.374], [8.027, 4.354, 12.568], [9.451, 7.197, 17.825], [4.257, 8.165, 17.64], [4.298, 2.771, 17.728], [0.307, 9.972, 17.423], [9.911, 5.712, 15.973], [6.489, 6.476, 12.506], [4.445, 10.523, 13.546], [5.29, 8.693, 13.274], [1.714, 0.249, 16.232], [3.964, 8.259, 11.496], [2.475, 1.495, 17.646], [7.295, 10.438, 15.9]]}, "run_times": ["melt and quench of 2 cells with the learned potential PET-MAD, 64 runs (166 atoms): 2,030 to 5,473 s each on 4 vCPUs (AMD EPYC, Intel Xeon).", "r²SCAN relaxation, 126 runs (166 atoms): 122 to 878 s each on 16 vCPUs (AMD EPYC, Intel Xeon).", "HSE06 single point, 4 runs (166 atoms): 543 to 712 s each on 16 vCPUs (AMD EPYC, Intel Xeon)."]}